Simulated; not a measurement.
{"formula": "GeSiO4", "space_group": "P3_121", "property": "effective masses", "method": {"name": "r²SCAN without spin–orbit coupling or phonons, as the bare bands' conductivity masses, averaged over each edge's carriers at 300 K", "program": "The DFT code and BoltzTraP2 26.3.1", "known_error": "We have no test on bands as narrow as its holes', whose masses depend strongly on the functional, and whose real carriers often hop as small polarons, while in our tests the electrons' masses of 12 semiconductors were 8% off HSE06's."}, "notes": ["A carrier's mass is the harmonic mean over directions.", "The distance to the next band is the least at one k-point, among the states within 0.1 eV of the edge.", "The remaining notes are on the crystal's structure and ground state.", "The gap in r²SCAN is typically 20 to 30% too narrow, by our tests."], "values": {"electron_mass_mₑ": 0.5, "electron_masses_by_direction_mₑ": {"in the ab plane": 0.5, "along c": 0.48}, "electron_density_of_states_mass_mₑ": 0.49, "effective_density_of_conduction_states_at_300_K_per_cm3": 8.6e+18, "conduction_bottom_at": "Γ", "distance_to_the_next_conduction_band_eV": 1.23, "hole_mass_mₑ": 8.5, "hole_masses_by_direction_mₑ": {"in the ab plane": 17, "along c": 4.3}, "hole_density_of_states_mass_mₑ": 14, "effective_density_of_valence_states_at_300_K_per_cm3": 1.4e+21, "valence_top_at": "K", "distance_to_the_next_valence_band_eV": 0.01}, "structure": {"cell": {"a": 4.95, "c": 11.063}, "sites": [["Ge", "3a", 0.4577, 0, "1/3"], ["Si", "3b", 0.4588, 0, "5/6"], ["O", "6c", 0.1063, 0.7015, 0.2791], ["O", "6c", 0.1254, 0.7195, 0.7867]], "relaxed_in": "r²SCAN", "starting_structure": "an ordered model of a disordered alloy, made by putting other elements into a structure from the Materials Project or the Crystallography Open Database and relaxing it with the learned potential PET-OMat"}, "ground_state": {"method": "r²SCAN", "program": "dft", "energy_above_hull_meV_per_atom": 41, "magnetic_order": "none"}, "run_times": {"this_property": ["r²SCAN single point with band energies, 2 runs (18 atoms, 50 k-points): 10 s (bands at 3 k-points) and 14 s (bands at 31 k-points) on 4 vCPUs (AMD EPYC).", "r²SCAN single point with band energies, 4 runs (18 atoms, 50 k-points): from 13 s (bands at 125 k-points) to 20 s (bands at 320 k-points) on 16 vCPUs (AMD EPYC), summing to 67 s.", "BoltzTraP2, band interpolation and Boltzmann transport (18 atoms, 7 bands, 328 irreducible k-points): 12 s on 4 vCPUs (Intel Xeon).", "Together these used 20 vCPU-minutes."]}}